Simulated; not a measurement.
{"fragment": "O", "formula": "O", "covered_by": "Cl*, 6 in the cell, or 6.0 a nm²", "face": "Rh(111)", "about": "Part of a network of reactions for the thermal atomic layer deposition of Rh on itself. The slab was cut from the crystal at rev-vdW-DF2's lattice (a = 3.811 Å), and is 6.6 Å thick, with its lowest 50% of atoms held. In rev-vdW-DF2's tests of this slab with Cl, CO and an adatom, a finer k-mesh than the energies' moved an energy of adsorption by up to 0.01 eV (0.6%), a wider cell (where the site was the same) by 0.04 eV (2.1%), and more held layers by 0.06 eV (3.0%), where the percentages are of those energies' mean size. The clean slab has no moment in rev-vdW-DF2, but r²SCAN+rVV10 has a magnetic state that is 3 meV an atom lower, which isn't used.", "method": "Plane-wave PAW DFT in our DFT code. rev-vdW-DF2 made the structures and vibrations, from starts that learned potentials proposed, and r²SCAN+rVV10, optB88-vdW and RPBE are single points on those structures. optB88-vdW is close kin to rev-vdW-DF2, so their agreement shows little. RPBE has no dispersion, so it binds large fragments too weakly, to the slab and to each other. A star marks what is adsorbed. Energies are electronic, with no zero-point energy unless they say so. PET-MAD ran with D3 dispersion. The slab is Rh64, with its lowest 32 atoms held, in a cell of 1.01 nm² by 22.5 Å, with a dipole correction. Its k-mesh is 2×2 shifted for structures and 3×3 shifted for energies, which are extrapolated from a Gaussian smearing of 0.2 eV. Each energy had a search for lower electronic states. rev-vdW-DF2's also tested for a magnet, and the other methods have spin only where it found one. In a bond or a structure the slab's atoms are marked (s) and the layer's (l), and z is from the slab's highest atom under the layer alone. Atoms count as bonded within 1.22 times the sum of their covalent radii plus 0.1 Å, and hollows of different stacking aren't told apart. Wavenumbers are with the slab held still, so by the reduced mass the stretch of a bond to one of its atoms is too low, by up to about half where that atom is much the lighter. The layer is held still too, so the stretch of a heavy atom's bond to one of its light atoms can be several times too low. The layer's copies are spectators, and whatever the equation names is added to them. Every structure has that same count, which stay whole on the slab but are arranged anew, and its energy is taken against the layer alone, as its own search arranged it, which needn't be the lowest way. What is added can squeeze the spectators into the rest of a small cell, which can cost more than on a wide face at this coverage. Only a metal atom that is added, bare or in a complex, may bond to spectators, and not if one of its ligands is their like. Any other bond to one counts as another species, and so as another step. Whether such a layer would form, or last at a process's temperature, isn't tested here.", "the_layer_alone_in_rev-vdW-DF2": {"copies_by_their_bonds": {"Cl to 3 Rh": 4, "Cl to 2 Rh": 2}}, "known_errors": ["Against 9 binding energies of H, O and small molecules on Ru, Rh and Ir, derived from measurements, the mean absolute error was 0.33 eV (29% of the mean size) in rev-vdW-DF2, 0.49 (43%) in r²SCAN+rVV10, 0.33 (29%) in optB88-vdW and 0.29 (25%) in RPBE. In rev-vdW-DF2, all of them were too strong. RPBE's error is mostly that of NH₃ and two alkanes, which it binds too weakly or not at all. In rev-vdW-DF2, 7 differences between them of over 0.2 eV (0.61 on average) were 25% off, and 100% had the right sign. So rev-vdW-DF2 missed our pass mark (0.2 eV and 25%, with differences under 50% off and 85% right in sign). Trends between faces are barely tested. No measured case had a halogen, a precursor or a large ligand, or was on Mo or a compound.", "That check is of clean faces. Among spectators only two values were checked, water's binding among O on Ru and CO's barrier to burning among O on Rh (with 0.44 of a layer, against the measured 0.5), and the mean absolute error was 0.18 eV (20% of the mean size) in rev-vdW-DF2, 0.33 (37%) in r²SCAN+rVV10, 0.18 (21%) in optB88-vdW and 0.27 (30%) in RPBE. These are too few for a pass.", "A lower arrangement may exist. A fragment that is no step's reactant has seldom had such a start.", "Of 161 random states and tops on covered faces, a search twice as long from another seed found one lower by over 0.1 eV for 29 (18%), by 1.12 eV at most, and only a higher one for 25. It found one for 1 of the 2 that had none.", "In 14 random cases with no spin in the narrower cells, VASP's r²SCAN+rVV10 gave the saddles' heights over their two ends within 0.008 eV of this program's on average (1.0% of their mean size), and 0.04 eV at worst."], "search": "The learned potential PET-MAD relaxed 56 starts, and then 32 changes to the lowest. Another learned potential relaxed the lowest again. DFT relaxed 3 of the proposed structures.", "reaction": "H2O(g) → O* + H2(g)", "its_energy_eV": {"covered": {"rev-vdW-DF2": 0.78, "r²SCAN+rVV10": 0.8, "optB88-vdW": 0.69, "RPBE": 1.17, "range": "0.48 eV, 56% of their mean size (0.11 eV without RPBE)", "signs": "agree"}, "clean": {"rev-vdW-DF2": 0.21, "r²SCAN+rVV10": 0.17, "optB88-vdW": 0.16, "RPBE": 0.61}}, "rise_from_the_clean_face_eV": {"rev-vdW-DF2": 0.57, "r²SCAN+rVV10": 0.63, "optB88-vdW": 0.53, "RPBE": 0.56, "range": "0.10 eV, 17% of their mean size (0.10 eV without RPBE)", "signs": "agree"}, "in_rev-vdW-DF2": {"bonded": "O to 3 Rh", "bonded_on_the_clean_face": "O to 3 Rh", "bonds_to_the_slab_Å": {"O1–Rh(s)": [1.96, 2.0, 2.0]}, "bader_charge_e": -0.72, "work_function_eV": {"the_layer_alone": 5.45, "with_it": 5.68}, "wavenumbers_cm-1": "359 384 498", "to_the_nearest_spectators_Å": ["O1–Cl(l) 3.24", "O1–Cl(l) 3.40", "O1–Cl(l) 3.42"], "structure_Å": "O1 0.00 0.00 1.26; Rh(s) 1.30 0.78 0.02; Rh(s) -0.07 -1.53 -0.03; Rh(s) -1.46 0.79 0.15; Cl(l) -2.41 2.01 2.05; Cl(l) -2.05 -2.62 1.97; Cl(l) 1.94 -2.72 1.98"}, "run_times": ["a search for a fragment's layers with the learned potential PET-MAD (80 atoms): 1,320 s on 16 vCPUs (AMD EPYC).", "anneals by molecular dynamics, and relaxations with a learned potential, and not DFT (70 atoms): 82 s on one shared H100.", "relaxations with a learned potential, and not DFT, 2 runs (70 to 71 atoms): 1 s each on one shared H100.", "rev-vdW-DF2 relaxation of a slab in our DFT code, 7 runs (70 to 71 atoms): 38 to 54 s each on 16 vCPUs (AMD EPYC).", "rev-vdW-DF2 single point on a slab in our DFT code, with a search for lower electronic states, 3 runs (70 to 71 atoms): 22 to 249 s each on 16 vCPUs (AMD EPYC).", "a search for a fragment's poses with the learned potential PET-MAD (65 atoms): 32 s on 16 vCPUs (AMD EPYC).", "a search for a fragment's poses among spectators with the learned potential PET-MAD (71 atoms): 162 s on 16 vCPUs (AMD EPYC).", "r²SCAN+rVV10 single point on a slab in our DFT code, with a search for lower electronic states, 2 runs (70 to 71 atoms): 106 to 158 s each on 16 vCPUs (AMD EPYC).", "optB88-vdW single point on a slab in our DFT code, with a search for lower electronic states, 2 runs (70 to 71 atoms): 36 to 40 s each on 16 vCPUs (AMD EPYC).", "RPBE single point on a slab in our DFT code, with a search for lower electronic states, 2 runs (70 to 71 atoms): 27 to 33 s each on 16 vCPUs (AMD EPYC).", "rev-vdW-DF2 force constants of an adsorbate by finite differences in our DFT code (71 atoms): 72 s on 16 vCPUs (AMD EPYC)."]}